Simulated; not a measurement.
{"formula": "Zr4GaGe", "space_group": "I422", "property": "relaxed structure and formation energy", "method": {"name": "r²SCAN", "program": "dft", "known_error": "On alloys and other crystals with few anions or none in our tests, it missed measured formation enthalpies by 0.05 eV per atom and volumes by 1.5% on average. Its competing phases and elements may have used any of our builds. Put on one zero, their energies agreed within 0.13 meV per atom in nine of ten, but about one magnetic run in fifty ended in another state."}, "notes": ["A learned potential took the relaxation's first steps, and DFT finished it. No distortion of lower symmetry was looked for, except any that an order of spins or orbitals brings, so the crystal may be unstable against one.", "The hull is built from a list of measured and predicted phases of these elements, in the same method. Most of those were relaxed by a learned potential and then loosely by DFT, which in a few left the potential's cell as it was.", "In our tests the cohesive energies of 22 transition metals missed by 0.4 eV per atom on average, and a compound carries its elements' errors in proportion.", "The states at the Fermi level are averaged over about 0.1 eV.", "The formation energy is relative to ω-Zr (lower in r²SCAN than its usual form), α-Ga and diamond Ge."], "values": {"formation_energy_eV_per_atom": -0.679, "energy_above_hull_meV_per_atom": 0, "cohesive_energy_eV_per_atom": 5.59, "band_gap_eV": 0.0, "states_at_fermi_level_per_eV_per_atom": 0.72, "unenhanced_sommerfeld_coefficient_mJ_per_K2_per_mol_of_atoms": 1.7, "density_g_per_cm3": 6.96, "volume_Å3_per_atom": 20.18, "magnetic_order": "none", "dimensions_of_bonding": 3, "is_polar": false, "nearest_neighbours_Å": {"Ga–Ge": 2.71, "Zr–Ga": 2.87}, "neighbours": {"Zr": "2 Ga at 2.87 Å, 2 Ge at 2.87 Å and 11 Zr at 2.93 to 3.58 Å", "Ga": "2 Ge at 2.71 Å and 8 Zr at 2.87 Å", "Ge": "2 Ga at 2.71 Å and 8 Zr at 2.87 Å"}, "lowest_mixture_of_other_formulas": [{"formula": "Zr2Ga", "space_group": "I4/mcm", "share_of_atoms": 0.5, "formation_energy_eV_per_atom": -0.53, "structure_is_from": "the Materials Project"}, {"formula": "Zr2Ge", "space_group": "I4/mcm", "share_of_atoms": 0.5, "formation_energy_eV_per_atom": -0.806, "structure_is_by_analogy": true}], "energy_above_that_mixture_meV_per_atom": -11}, "structure": {"cell": {"a": 6.689, "c": 5.413}, "sites": [["Zr", "8j", 0.1549, 0.6549, 0.25], ["Ga", "2a", 0, 0, 0], ["Ge", "2b", 0, 0, 0.5]], "relaxed_in": "r²SCAN", "before_relaxation": {"source": "a guess, made by putting other elements into another crystal's structure, and relaxing or resizing it with learned potentials", "space_group": "I422", "cell": {"a": 6.776, "c": 5.341}, "sites": [["Zr", "8j", 0.1553, 0.6553, 0.25], ["Ga", "2a", 0, 0, 0], ["Ge", "2b", 0, 0, 0.5]]}}, "notes_on_the_results": {"notes": ["Learned potentials relaxed some other structures of this formula and put them higher, and DFT didn't calculate them, so one may still be lower. The nearest is in space group P4/mcc, and is estimated to lie about 10 meV per atom higher.", "The relaxed crystal is itself among the listed phases, one built by analogy with a form of Hf₄GaGe.", "No lower state came from starting with parallel or opposed spins."]}, "run_times": {"relaxation_and_ground_state": ["The learned potential PET-MAD, first guess at the structure, which DFT may not use (6 atoms): 9 s on 4 vCPUs (AMD EPYC).", "r²SCAN single point, 11 runs: from 6 s (6 atoms, 256 k-points, light settings) to 21 s (12 atoms, 128 k-points, spin-polarised, light settings) on 4 vCPUs (AMD EPYC), summing to 2.6 min.", "r²SCAN relaxation (6 atoms, 7×7×7 k-mesh, 5 steps): 17 s on 4 vCPUs (AMD EPYC).", "r²SCAN single point with band energies (6 atoms, 360 k-points, bands at 163 k-points): 22 s on 4 vCPUs (AMD EPYC).", "Together these used 14 vCPU-minutes."]}}